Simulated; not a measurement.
{"formula": "Pb5ZrTi4O15", "space_group": "Cmm2", "property": "point defect", "of": {"defect": "O vacancy", "site": ["O", "2b", 0, 0.5, 0.8924]}, "method": {"name": "HSE06 supercell at one k-point, with the atoms held where r²SCAN left them after a search in PBEsol, and corrected for its size", "program": "VASP 6.6.1, with our DFT code for the band gap and the permittivities, and pydefect 0.10.1 for the correction", "known_error": "Seven anion vacancies' levels were 0.5 eV from measured ones on average."}, "notes": ["The remaining notes are on the crystal's structure and ground state.", "The gap in r²SCAN is typically 20 to 30% too narrow, by our tests."], "caution": "Some of these results are doubtful; see the notes after them.", "values": {"host_band_gap_eV": 3.21, "stable_charges": [2, 1, 0], "further_charges_may_be_stable": true, "transition_levels": [{"charges": "+2/+1", "above_valence_band_eV": 2.66, "below_conduction_band_eV": 0.55}, {"charges": "+1/0", "above_valence_band_eV": 2.86, "below_conduction_band_eV": 0.34}]}, "structure": {"cell": {"a": 5.526, "b": 27.645, "c": 4.381}, "sites": [["Pb", "2a", 0, 0, 0], ["Pb", "4e", 0, 0.2004, -0.0056], ["Pb", "4e", 0, 0.3974, 0.9962], ["Zr", "2b", 0, 0.5, 0.4433], ["Ti", "4e", 0, 0.1025, 0.4478], ["Ti", "4e", 0, 0.2991, 0.4461], ["O", "2b", 0, 0.5, 0.8924], ["O", "4c", 0.25, 0.25, 0.3507], ["O", "4e", 0, 0.103, 0.8459], ["O", "4e", 0, 0.2997, 0.8443], ["O", "8f", 0.2403, 0.0529, 0.3517], ["O", "8f", 0.2484, 0.3485, 0.3477]], "relaxed_in": "r²SCAN", "starting_structure": "a calculated one from the Materials Project"}, "ground_state": {"method": "r²SCAN", "program": "our DFT code", "energy_above_hull_meV_per_atom": 10, "magnetic_order": "none"}, "notes_on_the_results": {"notes": ["Charges from +2 to 0 were calculated, in a supercell of 100 atoms whose images lie 10.4 Å apart. There, at one mean-value k-point, away from Γ, VASP relaxed nine defect structures with PBEsol, and then, with r²SCAN, the best at each charge that the defect held. A relaxation stops, often at its first step in the second functional, once it is predicted to gain under 4 meV more in the first or 8 meV in the second, and that gain is counted. One that runs out of steps may have up to 50 meV left. The size correction (after Kumagai and Oba) uses a static permittivity of 19 to 84 by axis. Of three sites it is on the one that is lowest at a charge of +2, by 0.03 and 0.11 eV in PBEsol. Its other charges were started only there, and on another site its levels may differ. Of the six sites that O has, only three were calculated.", "VASP then ran HSE06 on four of the defect's structures and on the perfect cell, with the atoms held. Those are the states that were stable in r²SCAN or might become so, and the hybrid hasn't tested any other charge. The valence-band top is the perfect cell's highest level, moved by r²SCAN's step from its k-point to the true top, and the gap of 3.2 eV is HSE06's by our DFT code. These values leave out spin–orbit coupling, which narrows the ground state's gap by 0.03 eV.", "As the Fermi level rises through the gap, the defect's charge goes from +2 to +1, then 0. (+2/+1) lies 2.66 eV above the valence-band top and 0.55 eV below the conduction-band bottom. (+1/0) lies 2.86 eV above the valence-band top and 0.34 eV below the conduction-band bottom. No negative state was found to be stable in the gap.", "Counting from the valence-band top, the study from r²SCAN's energies, in the same gap, has (+2/+1) at 2.52 eV; (+1/0) at 2.74 eV. Not all of that study's levels are settled.", "At a charge of +2, its nearest Zr (at first 1.97 Å away) moves about 0.5 Å outwards. At a charge of +1, with one unpaired electron and 39% of the atoms' spin on one Zr and two Pb, its nearest Zr (at first 1.97 Å away) moves about 0.35 Å outwards. At a charge of 0, its nearest Zr (at first 1.97 Å away) moves about 0.25 Å outwards.", "No run was made at a negative charge, since the search stops where PBEsol shows no level of the defect's own for more electrons, so such a state isn't ruled out.", "The charge +1 is stable by only 0.10 eV, which is within this method's error, so it may not be stable at all. In such a compound of Pb and Ti, HSE06's gap may be too wide as well as too narrow, and the levels' depths err with it."]}, "run_times": {"this_property": ["Our DFT code, r²SCAN single point (25 atoms, 30 k-points): 22 s on 4 vCPUs (AMD EPYC).", "Our DFT code, HSE06 single point with band energies (25 atoms, 30 k-points, bands at 4 k-points): 4.1 min on 16 vCPUs (AMD EPYC).", "Our DFT code, r²SCAN single point with band energies (25 atoms, 72 k-points, bands at 4 k-points): 44 s on 4 vCPUs (AMD EPYC).", "Our DFT code, r²SCAN DFPT Γ-point phonons, permittivity and Born charges with their ground state (25 atoms, 30 k-points, further k-points of its own for the field's response): 2.4 min on 16 vCPUs (AMD EPYC).", "Our DFT code, r²SCAN DFPT Γ-point phonons with their ground state (25 atoms, 100 k-points): 3.1 min on 16 vCPUs (AMD EPYC).", "pydefect, finite-size charge corrections, 17 runs: 2 to 6 s each on 4 vCPUs, summing to 57 s.", "Its runs, timed or not, include those on the perfect crystal, and the semilocal search for the defect's structures."]}}